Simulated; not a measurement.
{"formula": "Y2Ru3Al", "space_group": "P6_3/mmc", "property": "magnetic ground state among collinear orders", "method": {"name": "r²SCAN", "program": "dft", "known_error": "On metals with no moment on V to Ni or in an f shell in our tests, it told rightly whether a magnet has a net moment or is an antiferromagnet in 4 of 7, gave moments to 7 of 18 that have no magnetic order, and made weak magnets' moments several times too large. Its competing phases and elements may have used any of our builds. Put on one zero, their energies agreed within 0.13 meV per atom in nine of ten, but about one magnetic run in fifty ended in another state."}, "notes": ["The moments are spins alone, and a site's is that within a sphere whose radius is about 0.4 of its atom's shortest bond.", "r²SCAN can give a metal moments that are too large, or that the real one lacks, and can choose the wrong order."], "caution": "Some of these results are doubtful; see the notes after them.", "structure": {"cell": {"a": 5.427, "c": 8.484}, "sites": [["Y", "4f", "1/3", "2/3", 0.0663], ["Ru", "6h", 0.8294, 0.6588, 0.25], ["Al", "2a", 0, 0, 0]], "relaxed_in": "r²SCAN", "starting_structure": "a calculated one from the Open Quantum Materials Database"}, "values": {"magnetic_order": "ferromagnetic", "kind_of_order_is_decided_in_this_method": true, "net_moment_μB_per_formula_unit": 2.17, "magnetisation_T": 0.23, "site_moments_μB": {"Y": -0.11, "Ru": 0.86, "Al": -0.03}, "spin_polarisation_at_fermi_level_percent": -4, "list_of_orders": [{"order": "parallel spins", "energy_meV_per_magnetic_atom": 0}, {"order": "spins opposed in none of the Ru–Ru pairs at 2.77 Å and half at 4.54 Å", "energy_meV_per_magnetic_atom": 6.8}, {"order": "spins opposed in none of the Ru–Ru pairs at 2.77 Å and all at 4.54 Å", "energy_meV_per_magnetic_atom": 15.3}, {"order": "spins opposed in 2/3 of the Ru–Ru pairs at 2.77 Å and 1/3 at 4.54 Å (0.4 to 0.6 μB on Ru)", "energy_meV_per_magnetic_atom": 55}]}, "ground_state": {"method": "r²SCAN", "program": "dft", "energy_above_hull_meV_per_atom": 0}, "notes_on_the_results": {"notes": ["By their coarse meshes of k-points, the list's energies can be several meV off.", "The polarisation is averaged over about 0.1 eV, and is negative since it favours the minority spin.", "This is the lowest state found from 11 collinear starts. The list's distances and energies, per Ru, are from rougher runs with fewer k-points, on the structure relaxed from parallel spins. With the two compared states relaxed and with the full k-points, the best other state lies 5.7 meV per Ru higher. The list leaves out further states, from +57 up.", "The ground state leaves out spin–orbit coupling, which is strong on Ru, and can change or remove the moments, and with them the order and any gap."]}}